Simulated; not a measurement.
{"material": "amorphous SiO₂/largely crystalline HfO₂ with an oxide layer of 50% Al and 50% Ra", "family": "dipole layers between amorphous silica and largely crystalline hafnia", "design": {"dopant": "Ra", "codopant": "Al", "share": 50}, "added_cations_1e14_per_cm2": {"Al": 3.63, "Ra": 3.63}, "method": "Learned potentials made this structure. NEP89 quenched the two films, and PET-MAD relaxed them, and then, with every mass set to 25 u, melted the middle of the stack at 5000 K, held it at 3200 K for 4.5 ps, cooled it to 1400 K in 9 ps and then to 100 K, and relaxed it. r²SCAN at 500 eV (PAW, Γ point, dipole correction) then relaxed it for up to 12 steps, towards 0.12 eV/Å. Atoms tagged 0 stayed where the potentials put them, and those tagged 2 moved as one body. The undoped stacks' and crystalline oxides' values were calculated beforehand in the DFT code, with the same PAW files. A threshold shift is the vacuum step of a blank, which is the same stack with a layer of HfO₂, less this stack's.", "check_against_measurements": "This method missed its check: for six elements, differences between mean shifts were 0.32 V off, where 0.25 was allowed and predicting no change gives 0.44. That supports a large change's direction, and not its size. The other quantities are unchecked. Measured with Al alone, in other stacks: +40 mV for each 10¹⁴/cm² (Suarez-Segovia et al., IEEE Electron Device Letters), and +0.12 V for 0.56 nm of its oxide (Zheng et al., IEEE Transactions on Electron Devices, 2022). No measured shift was compared for Ra.", "limits": "There is no silicon channel, gate metal or fixed charge, and the layer was put at the interface by hand. The potentials have no explicit long-range electrostatics. PET-MAD's energies favour large dipoles more than r²SCAN's do, so it probably exaggerates differences between layers. The slab's free faces can set its gap. The melt's height is fixed by an assumed volume for each oxide, which the added thickness mostly repeats.", "note": "This is one small glass. Its step scatters from glass to glass by 0.6 to 1.2 V, depending on the layer, so only the mean of many is a prediction. A state's shares are as the DFT code divides it among the atoms, and another division would give other shares.", "zero_of_the_shifts": "The blank only adds HfO₂ to HfO₂, which should shift nothing, yet its vacuum step lies 0.26 ± 0.05 V from that of the stack with no layer, for an unknown cause. So the zero of these shifts is unsure by about that much, and those from the blank were mostly more negative than the measured ones.", "threshold_shift_of_all_cells_V": {"mean": -0.494, "standard_error": 0.077, "cells": 127, "mean_from_the_stack_with_no_layer": -0.227}, "r2SCAN": {"vacuum_step_hafnia_less_silica_eV": -0.952, "slab_gap_eV": 4.109, "highest_filled_state_shares": {"Si": 0.0, "O": 0.94, "Hf": 0.02, "Ra": 0.01, "Al": 0.02}, "lowest_empty_state_shares": {"Si": 0.0, "O": 0.41, "Hf": 0.59, "Ra": 0.0, "Al": 0.0}, "threshold_shift_V": -0.675, "largest_force_left_eV_per_angstrom": 0.412, "dopants": {"Al": {"effective_coordination_number": 3.97, "oxygen_bond_angstrom": 1.774, "share_of_its_oxygens_on_Si": 0.5, "share_of_its_oxygens_on_Hf": 0.43}, "Ra": {"effective_coordination_number": 4.9, "oxygen_bond_angstrom": 2.769, "share_of_its_oxygens_on_Si": 0.6, "share_of_its_oxygens_on_Hf": 0.35}}, "Si_O_Si_bridges": 42, "oxygens_on_one_Si": 12, "O_O_bonds": 0}, "structure_from_the_learned_potentials": {"cell_angstrom": [10.5, 10.5, 29.0], "elements": "Si Si O O Si O O Si O Si Si Si O O O O Si Si O O O O Si O O O O O Si O Si O O O O O Si O Si O Si O O O O O O O O O Si O Si Si Si Si O Si O O O O O Si Si O O O O O O Si O O O O O O Hf O O O O O Hf O O Hf O Hf O O Hf O O O Hf Hf O Hf Hf O O Hf O O O O Hf Hf O Hf Hf Hf O O O O Hf O O O O O O O Hf O Hf Hf O O Hf O O O O Hf Hf Hf O Hf O O Ra Ra Al Al O O O Ra O O Ra O Al O Al O O O", "tags": "100111101110010111010010101001011010100111000111111010001110000100111010112212212112222221111121121222211212222121211112221111112122212121211122111111111111111111", "positions_angstrom": [[9.114, 3.884, 12.531], [10.06, 7.42, 6.191], [2.42, 7.739, 7.33], [3.369, 8.047, 9.669], [7.999, 1.043, 11.992], [0.629, 3.396, 9.407], [6.011, 6.297, 8.83], [6.4, 3.985, 6.738], [5.379, 9.475, 10.126], [3.018, 1.917, 11.674], [7.552, 0.285, 14.993], [7.18, 6.887, 5.885], [9.618, 8.591, 7.243], [2.383, 1.159, 12.988], [2.889, 2.609, 8.254], [0.592, 9.726, 9.921], [1.004, 3.992, 10.874], [7.361, 5.37, 9.116], [6.654, 5.325, 5.795], [0.668, 5.603, 10.726], [2.307, 5.9, 5.534], [6.117, 7.909, 5.154], [5.257, 5.756, 10.152], [0.992, 3.598, 6.728], [4.182, 4.6, 9.822], [8.722, 7.001, 5.325], [8.876, 5.386, 11.916], [6.251, 1.048, 8.301], [8.091, 9.01, 7.608], [6.631, 4.867, 10.562], [3.432, 8.661, 8.18], [2.439, 1.001, 10.403], [2.436, 3.448, 11.358], [0.709, 1.144, 8.175], [8.324, 2.639, 11.779], [4.889, 4.062, 7.307], [9.671, 6.262, 10.795], [2.571, 5.163, 8.008], [4.986, 8.916, 5.779], [9.675, 7.841, 11.132], [1.65, 0.238, 9.2], [0.145, 3.506, 12.183], [0.806, 8.001, 5.287], [0.138, 6.085, 6.952], [6.625, 2.439, 6.156], [6.049, 6.565, 14.443], [6.941, 0.849, 10.815], [8.547, 3.906, 13.996], [7.27, 0.917, 13.461], [8.792, 6.026, 9.431], [4.357, 8.457, 10.896], [2.778, 10.134, 8.172], [10.325, 9.342, 11.302], [1.266, 2.675, 8.062], [3.678, 4.028, 8.374], [6.469, 0.862, 6.677], [4.961, 6.922, 11.237], [5.681, 5.798, 15.833], [9.12, 0.506, 15.265], [7.447, 4.266, 7.937], [7.717, 10.283, 6.62], [4.834, 8.659, 7.386], [3.55, 8.438, 5.093], [6.523, 10.476, 9.554], [1.484, 5.181, 6.782], [7.299, 7.582, 7.37], [4.557, 2.12, 11.964], [7.774, 9.516, 9.105], [9.203, 10.464, 11.774], [5.354, 0.035, 5.752], [4.127, 5.349, 15.704], [2.321, 7.546, 5.715], [2.828, 2.55, 18.326], [8.139, 2.524, 18.141], [3.754, 4.275, 23.856], [6.2, 7.769, 23.904], [5.259, 0.775, 19.956], [6.519, 6.017, 22.092], [7.636, 0.769, 22.372], [5.222, 7.626, 19.749], [3.798, 6.014, 21.896], [10.465, 0.739, 19.965], [8.111, 9.475, 18.164], [9.053, 9.517, 21.895], [7.637, 4.268, 22.378], [9.007, 7.77, 23.853], [3.753, 0.77, 23.847], [2.388, 7.766, 22.374], [6.194, 0.765, 23.897], [1.432, 4.215, 18.612], [5.552, 2.459, 18.162], [7.924, 0.774, 20.134], [9.38, 9.532, 19.777], [7.914, 4.185, 20.202], [9.001, 0.771, 23.848], [0.283, 2.552, 18.307], [1.404, 7.739, 18.599], [10.301, 6.017, 23.481], [10.437, 7.763, 20.051], [2.388, 4.268, 22.378], [5.053, 9.515, 23.475], [6.518, 2.519, 22.09], [1.273, 9.518, 22.094], [6.867, 4.095, 18.359], [1.632, 4.394, 16.536], [6.198, 4.264, 23.907], [2.688, 7.808, 20.191], [9.047, 2.522, 21.896], [5.05, 6.016, 23.483], [2.384, 0.769, 22.376], [3.798, 2.525, 21.897], [9.307, 6.005, 19.794], [7.639, 7.767, 22.377], [4.173, 2.509, 19.762], [1.269, 6.017, 22.087], [2.91, 5.945, 18.265], [7.805, 6.023, 18.371], [0.351, 9.426, 18.18], [9.35, 2.491, 19.82], [9.005, 4.275, 23.853], [3.801, 9.515, 21.891], [1.268, 2.518, 22.086], [2.744, 0.665, 20.126], [0.293, 6.036, 18.277], [2.724, 4.282, 20.268], [10.433, 4.281, 20.056], [1.445, 0.782, 18.412], [2.918, 9.431, 17.979], [10.3, 9.516, 23.483], [4.042, 6.008, 19.904], [0.95, 7.765, 23.903], [0.944, 0.769, 23.905], [5.05, 2.518, 23.482], [5.249, 4.466, 19.582], [0.948, 4.265, 23.904], [5.928, 7.148, 16.786], [3.757, 7.768, 23.846], [4.136, 9.565, 19.703], [10.299, 2.518, 23.48], [6.819, 7.914, 18.513], [4.601, 9.149, 15.508], [6.729, 0.764, 18.364], [6.524, 9.516, 22.084], [9.047, 6.019, 21.895], [5.936, 3.91, 12.951], [10.247, 8.791, 15.165], [3.033, 8.954, 16.158], [2.654, 5.785, 16.486], [2.054, 7.454, 16.431], [6.631, 0.925, 16.164], [5.593, 9.572, 18.223], [3.802, 1.83, 15.654], [0.828, 9.23, 12.544], [2.177, 9.539, 14.763], [10.054, 2.817, 15.754], [7.36, 9.152, 14.881], [2.383, 9.883, 13.072], [1.572, 1.002, 16.493], [5.961, 8.195, 15.194], [7.926, 7.821, 20.244], [6.495, 4.532, 16.38], [3.681, 9.087, 12.18]]}, "structure_after_r2SCAN": {"cell_angstrom": [10.5, 10.5, 29.0], "elements": "Si Si O O Si O O Si O Si Si Si O O O O Si Si O O O O Si O O O O O Si O Si O O O O O Si O Si O Si O O O O O O O O O Si O Si Si Si Si O Si O O O O O Si Si O O O O O O Si O O O O O O Hf O O O O O Hf O O Hf O Hf O O Hf O O O Hf Hf O Hf Hf O O Hf O O O O Hf Hf O Hf Hf Hf O O O O Hf O O O O O O O Hf O Hf Hf O O Hf O O O O Hf Hf Hf O Hf O O Ra Ra Al Al O O O Ra O O Ra O Al O Al O O O", "tags": "100111101110010111010010101001011010100111000111111010001110000100111010112212212112222221111121121222211212222121211112221111112122212121211122111111111111111111", "positions_angstrom": [[9.279, 3.712, 12.741], [10.06, 7.42, 6.191], [2.42, 7.739, 7.33], [3.422, 8.007, 9.643], [8.093, 0.891, 12.015], [0.668, 3.391, 9.412], [6.089, 6.281, 8.869], [6.4, 3.985, 6.738], [5.433, 9.454, 10.082], [2.969, 1.709, 11.74], [8.123, -0.345, 14.841], [7.18, 6.887, 5.885], [9.618, 8.591, 7.243], [2.275, 0.92, 13.016], [2.889, 2.609, 8.254], [0.565, 9.569, 9.766], [1.081, 3.873, 10.91], [7.393, 5.294, 9.168], [6.654, 5.325, 5.795], [0.734, 5.492, 10.866], [2.307, 5.9, 5.534], [6.117, 7.909, 5.154], [5.293, 5.734, 10.163], [0.992, 3.598, 6.728], [4.185, 4.611, 9.82], [8.722, 7.001, 5.325], [8.976, 5.212, 12.078], [6.251, 1.048, 8.301], [8.091, 9.01, 7.608], [6.629, 4.792, 10.577], [3.432, 8.661, 8.18], [2.348, 0.898, 10.422], [2.508, 3.29, 11.391], [0.709, 1.144, 8.175], [8.324, 2.524, 12.056], [4.889, 4.062, 7.307], [9.704, 6.091, 10.896], [2.571, 5.163, 8.008], [4.986, 8.916, 5.779], [9.611, 7.695, 11.08], [1.602, 0.175, 9.178], [0.212, 3.26, 12.133], [0.806, 8.001, 5.287], [0.138, 6.085, 6.952], [6.625, 2.439, 6.156], [6.514, 6.123, 14.356], [6.993, 0.848, 10.837], [9.128, 3.695, 14.298], [7.509, 0.492, 13.497], [8.868, 5.795, 9.518], [4.421, 8.433, 10.857], [2.778, 10.134, 8.172], [10.331, 9.182, 11.172], [1.266, 2.675, 8.062], [3.678, 4.028, 8.374], [6.469, 0.862, 6.677], [5.013, 6.906, 11.234], [6.144, 5.325, 15.735], [9.716, -0.275, 14.856], [7.447, 4.266, 7.937], [7.717, 10.283, 6.62], [4.834, 8.659, 7.386], [3.55, 8.438, 5.093], [6.562, 10.49, 9.564], [1.484, 5.181, 6.782], [7.299, 7.582, 7.37], [4.506, 1.848, 12.082], [7.813, 9.536, 9.098], [9.292, 10.388, 11.574], [5.354, 0.035, 5.752], [4.605, 4.874, 15.441], [2.321, 7.546, 5.715], [3.55, 1.895, 18.14], [8.831, 1.893, 17.987], [4.514, 3.606, 23.699], [6.96, 7.1, 23.747], [5.966, 0.148, 19.815], [7.279, 5.348, 21.935], [8.396, 0.1, 22.215], [5.94, 6.948, 19.628], [4.558, 5.345, 21.739], [11.205, 0.108, 19.847], [8.814, 8.796, 18.018], [9.813, 8.848, 21.738], [8.397, 3.599, 22.221], [9.767, 7.1, 23.696], [4.513, 0.101, 23.69], [3.148, 7.097, 22.217], [6.955, 0.096, 23.74], [2.122, 3.534, 18.367], [6.26, 1.809, 18.013], [8.665, 0.109, 19.995], [10.106, 8.886, 19.611], [8.639, 3.559, 20.033], [9.761, 0.102, 23.691], [1.016, 1.816, 18.015], [2.112, 7.126, 18.48], [11.061, 5.348, 23.324], [11.14, 7.118, 19.928], [3.148, 3.599, 22.221], [5.813, 8.846, 23.318], [7.278, 1.85, 21.933], [2.033, 8.849, 21.937], [7.567, 3.462, 18.173], [2.219, 3.852, 16.334], [6.958, 3.595, 23.75], [3.402, 7.075, 20.099], [9.807, 1.853, 21.739], [5.81, 5.346, 23.326], [3.145, 0.1, 22.219], [4.558, 1.856, 21.74], [10.018, 5.346, 19.612], [8.399, 7.098, 22.22], [4.892, 1.889, 19.59], [2.029, 5.347, 21.93], [3.596, 5.323, 18.062], [8.52, 5.395, 18.148], [1.04, 8.825, 18.077], [10.087, 1.827, 19.604], [9.765, 3.606, 23.696], [4.561, 8.846, 21.734], [2.028, 1.848, 21.929], [3.467, 0.052, 20.018], [0.987, 5.393, 18.17], [3.428, 3.627, 20.087], [11.153, 3.579, 19.832], [2.231, 0.106, 18.335], [3.583, 8.701, 18.05], [11.06, 8.847, 23.326], [4.716, 5.353, 19.722], [1.71, 7.096, 23.746], [1.704, 0.1, 23.748], [5.81, 1.848, 23.326], [5.968, 3.826, 19.422], [1.708, 3.596, 23.747], [6.37, 6.653, 16.701], [4.517, 7.099, 23.689], [4.873, 8.875, 19.582], [11.059, 1.849, 23.324], [7.513, 7.259, 18.378], [4.889, 8.75, 15.362], [7.452, 0.112, 18.258], [7.284, 8.847, 21.927], [9.807, 5.35, 21.738], [5.949, 3.735, 12.889], [10.472, 7.691, 14.855], [3.239, 8.716, 15.963], [3.17, 5.305, 16.308], [2.544, 6.968, 16.346], [7.364, 0.244, 16.148], [6.307, 8.927, 18.124], [4.845, 1.21, 15.588], [0.87, 8.986, 12.347], [2.245, 8.807, 14.508], [11.071, 1.932, 15.205], [7.712, 8.582, 14.701], [2.349, 9.617, 13.019], [2.755, -0.075, 16.416], [6.26, 7.758, 15.13], [8.644, 7.146, 20.092], [6.884, 4.034, 16.316], [3.752, 9.103, 12.102]]}, "run_times": ["melt and quench of 2 cells with the learned potential PET-MAD, 64 runs (162 atoms): 1,942 to 4,843 s each on 4 vCPUs (AMD EPYC, Intel Xeon).", "r²SCAN relaxation, 128 runs (162 atoms): 213 to 3,487 s each on 16 vCPUs (AMD EPYC, Intel Xeon).", "HSE06 single point, 4 runs (162 atoms): 489 to 642 s each on 16 vCPUs (AMD EPYC)."]}